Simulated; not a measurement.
{"formula": "BaMgB2O5", "space_group": "C2", "property": "band gap under pressure", "method": {"name": "r²SCAN, from cells of slightly less and more volume with the shape and atoms relaxed, at 0 K", "program": "dft", "known_error": "In our tests of r²SCAN on nine mostly stiff crystals without moments, the gap's dE/d ln V was on average 1.0 eV from the measured one and its dE/dP 7 meV per GPa, though a soft crystal's error per GPa can be many times that."}, "notes": ["The remaining notes are on the crystal's structure and ground state.", "The gap in r²SCAN is typically 20 to 30% too narrow, by our tests."], "values": {"gap_slope_with_pressure_meV_per_GPa": 94.1, "gap_slope_with_log_volume_eV": -4.94, "least_direct_gap_slope_with_log_volume_eV": -5.44, "hydrostatic_bulk_modulus_GPa": 52.5}, "structure": {"cell": {"a": 6.405, "b": 9.217, "c": 4.037, "beta": 97.75}, "sites": [["Ba", "2a", 0, 0, 0], ["Mg", "2b", 0, 0.4032, 0.5], ["B", "4c", 0.1725, 0.6931, 0.3741], ["O", "2b", 0, 0.7618, 0.5], ["O", "4c", 0.1979, 0.2793, 0.7798], ["O", "4c", 0.2067, 0.5485, 0.4127]], "relaxed_in": "r²SCAN", "starting_structure": "a calculated one, made by putting other elements into a structure from the Materials Project or the Crystallography Open Database and relaxing it with the learned potential PET-OMat"}, "ground_state": {"method": "r²SCAN", "program": "dft", "energy_above_hull_meV_per_atom": 25, "band_gap_eV": 5.03, "magnetic_order": "none"}, "notes_on_the_results": {"notes": ["With 2% less and more volume (steps of 0.02 in ln V), and the shape and atoms relaxed, the pressure changes by +1.09 and −1.01 GPa, which is a bulk modulus of 52.5 GPa. Each 1% of volume changes a by 0.03%, b by 0.16% and c by 0.80%, and the angles too.", "The r²SCAN gap changes by +101 meV when squeezed and by −97 meV when stretched, so dE/d ln V is −4.94 eV and dE/dP is 94.1 meV per GPa.", "The least direct gap changes by +111 meV when squeezed and by −107 meV when stretched, so its dE/d ln V is −5.44 eV and its dE/dP is 103.7 meV per GPa.", "The remaining notes are on the crystal's structure and ground state.", "The crystal lies 25 meV per atom above another structure of this formula, one built by analogy with a form of SrMgB₂O₅, in space group P2_1/c."]}, "run_times": {"this_property": ["r²SCAN relaxation in a fixed cell, 7 runs (9 atoms, 324 k-points): from 10 s to 25 s (both of those: 5 steps) on 16 vCPUs, summing to 2.4 min.", "r²SCAN single point with band energies, 3 runs (9 atoms, 80 k-points): from 23 s (bands at 92 k-points) to 34 s (bands at 80 k-points) on 4 vCPUs (Intel Xeon), summing to 83 s.", "Together these used 44 vCPU-minutes."]}}